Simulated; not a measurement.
{"material": "amorphous SiO₂/largely crystalline HfO₂ with an oxide layer of 75% Ta and 25% Li", "family": "dipole layers between amorphous silica and largely crystalline hafnia", "design": {"dopant": "Li", "codopant": "Ta", "share": 75}, "added_cations_1e14_per_cm2": {"Li": 1.81, "Ta": 5.44}, "method": "Learned potentials made this structure. NEP89 quenched the two films, and PET-MAD relaxed them, and then, with every mass set to 25 u, melted the middle of the stack at 5000 K, held it at 3200 K for 4.5 ps, cooled it to 1400 K in 9 ps and then to 100 K, and relaxed it. r²SCAN at 500 eV (PAW, Γ point, dipole correction) then relaxed it for up to 12 steps, towards 0.12 eV/Å. Atoms tagged 0 stayed where the potentials put them, and those tagged 2 moved as one body. The undoped stacks' and crystalline oxides' values were calculated beforehand in the DFT code, with the same PAW files. A threshold shift is the vacuum step of a blank, which is the same stack with a layer of HfO₂, less this stack's.", "check_against_measurements": "This method missed its check: for six elements, differences between mean shifts were 0.32 V off, where 0.25 was allowed and predicting no change gives 0.44. That supports a large change's direction, and not its size. The other quantities are unchecked. No measured shift was compared for Li.", "limits": "There is no silicon channel, gate metal or fixed charge, and the layer was put at the interface by hand. The potentials have no explicit long-range electrostatics. PET-MAD's energies favour large dipoles more than r²SCAN's do, so it probably exaggerates differences between layers. The slab's free faces can set its gap. The melt's height is fixed by an assumed volume for each oxide, which the added thickness mostly repeats.", "note": "This is one small glass. Its step scatters from glass to glass by 0.6 to 1.2 V, depending on the layer, so only the mean of many is a prediction. A state's shares are as the DFT code divides it among the atoms, and another division would give other shares.", "zero_of_the_shifts": "The blank only adds HfO₂ to HfO₂, which should shift nothing, yet its vacuum step lies 0.26 ± 0.05 V from that of the stack with no layer, for an unknown cause. So the zero of these shifts is unsure by about that much, and those from the blank were mostly more negative than the measured ones.", "threshold_shift_of_all_cells_V": {"mean": -0.517, "standard_error": 0.08, "cells": 126, "mean_from_the_stack_with_no_layer": -0.257}, "r2SCAN": {"vacuum_step_hafnia_less_silica_eV": -1.242, "slab_gap_eV": 4.066, "highest_filled_state_shares": {"O": 0.96, "Si": 0.0, "Hf": 0.03, "Ta": 0.01, "Li": 0.0}, "lowest_empty_state_shares": {"O": 0.36, "Si": 0.01, "Hf": 0.09, "Ta": 0.54, "Li": 0.0}, "threshold_shift_V": -0.376, "largest_force_left_eV_per_angstrom": 0.097, "dopants": {"Li": {"effective_coordination_number": 3.28, "oxygen_bond_angstrom": 1.911, "share_of_its_oxygens_on_Si": 0.57, "share_of_its_oxygens_on_Hf": 0.43}, "Ta": {"effective_coordination_number": 4.93, "oxygen_bond_angstrom": 1.923, "share_of_its_oxygens_on_Si": 0.42, "share_of_its_oxygens_on_Hf": 0.35}}, "Si_O_Si_bridges": 42, "oxygens_on_one_Si": 12, "O_O_bonds": 0}, "structure_from_the_learned_potentials": {"cell_angstrom": [10.5, 10.5, 29.0], "elements": "O O O O O O Si Si O Si Si O Si Si O O O Si O O O O O Si O Si O O O O O O Si O O Si Si Si O Si O O O O Si O O O Si O O Si Si Si O Si O O O Si O Si O O O Si O O O Si O O O Hf O Hf O O Hf O O O O O Hf Hf O O O O O O Hf O Hf O O O O Hf O O O O O O Hf Hf Hf Hf O O Hf O O O Hf Hf O O O Hf O O O Hf Hf Hf O Hf O O O Hf Hf O O Hf O O O O O Hf Ta O Ta O O O O O O O Ta O Li O O O O Ta O Ta O Li O Ta", "tags": "010010110101110000001111100001100101110110010101000011100010001111111111211221122212122212112112111122211112121122222122212122222121121112112111111111111111111111111111", "positions_angstrom": [[6.141, 8.973, 7.426], [7.686, 3.175, 10.812], [9.391, 1.949, 9.185], [10.166, 5.298, 6.379], [1.04, 7.608, 9.874], [6.963, 2.756, 8.538], [8.295, 3.191, 9.302], [9.996, 0.11, 14.278], [1.742, 6.793, 5.607], [4.676, 8.668, 10.5], [8.683, 5.002, 6.986], [8.432, 8.639, 10.944], [10.054, 1.686, 10.713], [2.495, 10.295, 14.111], [5.403, 3.307, 6.58], [3.148, 7.397, 7.784], [1.824, 9.548, 8.108], [3.17, 6.574, 6.38], [3.683, 3.306, 8.558], [4.172, 9.455, 9.175], [5.558, 9.636, 11.481], [8.978, 0.557, 11.179], [8.337, 4.598, 12.849], [3.098, 3.987, 9.972], [3.542, 7.99, 11.393], [0.199, 6.823, 6.13], [8.494, 9.266, 6.702], [4.538, 7.1, 5.651], [6.724, 8.22, 5.13], [3.04, 2.786, 11.053], [1.89, 6.285, 12.036], [7.877, 6.436, 6.764], [0.592, 8.653, 8.696], [1.718, 4.866, 9.788], [10.077, 9.801, 9.179], [8.706, 9.959, 10.026], [9.517, 5.695, 12.512], [5.745, 9.384, 13.086], [7.638, 0.006, 8.94], [7.04, 4.142, 11.938], [4.862, 8.17, 13.632], [3.407, 5.007, 6.631], [8.854, 4.558, 8.559], [10.06, 5.808, 11.008], [5.357, 8.448, 6.069], [0.105, 5.046, 13.516], [4.016, 9.436, 6.411], [2.997, 0.628, 12.773], [8.147, 7.855, 5.92], [7.968, 3.675, 6.3], [6.979, 1.038, 6.592], [7.304, 10.127, 7.413], [2.194, 1.786, 11.98], [5.411, 5.838, 10.01], [7.336, 9.09, 13.351], [4.506, 4.257, 7.547], [0.11, 7.644, 7.532], [5.345, 5.358, 8.46], [5.567, 7.428, 9.953], [3.329, 9.028, 7.859], [9.567, 7.525, 5.152], [6.842, 2.643, 6.928], [5.617, 0.261, 13.935], [9.86, 9.395, 13.233], [1.069, 1.133, 10.975], [8.641, 8.577, 12.56], [4.105, 5.094, 10.605], [4.48, 2.492, 15.116], [6.582, 5.414, 11.048], [1.118, 6.164, 10.622], [8.896, 7.067, 13.015], [8.462, 8.437, 18.272], [10.281, 3.768, 23.868], [3.267, 9.475, 18.417], [10.398, 2.693, 19.624], [10.279, 10.458, 22.343], [5.03, 9.34, 22.055], [6.946, 5.484, 20.278], [5.007, 7.047, 19.803], [5.029, 6.618, 21.856], [5.03, 4.088, 22.046], [6.778, 3.769, 23.865], [2.277, 8.782, 13.671], [8.529, 9.343, 22.05], [4.946, 1.661, 19.643], [6.78, 5.207, 22.336], [10.282, 6.574, 23.808], [10.277, 1.325, 23.819], [6.795, 2.76, 20.097], [1.529, 9.338, 22.051], [3.289, 5.426, 20.151], [2.972, 2.741, 19.312], [1.529, 7.866, 23.44], [3.345, 0.268, 20.182], [3.533, 4.455, 18.245], [8.53, 4.093, 22.054], [1.47, 0.118, 18.207], [2.567, 8.071, 17.235], [8.236, 3.039, 17.972], [6.792, 9.493, 18.453], [5.037, 1.367, 21.859], [8.53, 6.62, 21.853], [3.277, 9.014, 23.87], [6.594, 0.268, 20.0], [1.782, 5.642, 17.933], [9.26, 1.445, 13.679], [6.763, 4.23, 18.712], [1.53, 2.619, 23.444], [8.59, 6.921, 19.737], [5.029, 7.867, 23.442], [3.915, 4.73, 16.251], [10.182, 0.182, 20.195], [10.282, 5.205, 22.336], [3.28, 6.572, 23.812], [1.534, 6.615, 21.854], [10.278, 9.015, 23.867], [3.28, 10.452, 22.342], [10.18, 9.522, 18.016], [6.779, 6.575, 23.811], [6.78, 9.016, 23.868], [8.531, 1.373, 21.859], [1.42, 1.468, 19.772], [1.532, 4.086, 22.05], [0.133, 8.008, 19.32], [3.281, 3.766, 23.867], [3.281, 5.204, 22.337], [8.529, 7.87, 23.438], [5.031, 2.621, 23.441], [3.282, 1.324, 23.811], [8.662, 1.766, 19.748], [1.526, 1.366, 21.861], [6.815, 7.995, 20.038], [6.458, 10.009, 16.485], [6.78, 10.458, 22.343], [8.595, 1.862, 16.368], [6.763, 4.772, 15.6], [10.235, 5.64, 20.24], [8.53, 2.62, 23.445], [5.18, 5.652, 18.391], [0.191, 8.406, 16.462], [6.784, 1.326, 23.819], [9.833, 3.145, 15.449], [9.276, 10.467, 15.737], [1.501, 6.61, 19.772], [5.182, 0.795, 15.8], [5.16, 3.124, 18.189], [10.33, 3.173, 13.585], [8.648, 0.534, 18.096], [10.057, 3.0, 11.645], [6.863, 1.92, 15.569], [4.281, 5.55, 13.64], [5.063, 8.503, 18.337], [3.112, 8.007, 19.874], [3.486, 10.436, 15.4], [1.32, 6.892, 16.382], [1.053, 0.395, 14.561], [6.796, 1.775, 13.594], [7.776, 7.474, 15.719], [10.145, 5.853, 16.075], [2.169, 6.583, 14.809], [8.092, 5.797, 18.054], [8.282, 5.874, 16.168], [4.616, 0.589, 17.858], [5.036, 4.297, 14.823], [6.063, 3.493, 13.031], [7.718, 9.237, 15.357], [1.579, 2.654, 13.259], [3.193, 7.168, 13.152]]}, "structure_after_r2SCAN": {"cell_angstrom": [10.5, 10.5, 29.0], "elements": "O O O O O O Si Si O Si Si O Si Si O O O Si O O O O O Si O Si O O O O O O Si O O Si Si Si O Si O O O O Si O O O Si O O Si Si Si O Si O O O Si O Si O O O Si O O O Si O O O Hf O Hf O O Hf O O O O O Hf Hf O O O O O O Hf O Hf O O O O Hf O O O O O O Hf Hf Hf Hf O O Hf O O O Hf Hf O O O Hf O O O Hf Hf Hf O Hf O O O Hf Hf O O Hf O O O O O Hf Ta O Ta O O O O O O O Ta O Li O O O O Ta O Ta O Li O Ta", "tags": "010010110101110000001111100001100101110110010101000011100010001111111111211221122212122212112112111122211112121122222122212122222121121112112111111111111111111111111111", "positions_angstrom": [[6.141, 8.973, 7.426], [7.684, 3.191, 10.802], [9.391, 1.949, 9.185], [10.166, 5.298, 6.379], [1.05, 7.618, 9.863], [6.963, 2.756, 8.538], [8.297, 3.192, 9.295], [9.94, 0.216, 14.241], [1.742, 6.793, 5.607], [4.665, 8.677, 10.488], [8.683, 5.002, 6.986], [8.42, 8.66, 10.944], [10.048, 1.706, 10.709], [2.428, 10.334, 14.074], [5.403, 3.307, 6.58], [3.148, 7.397, 7.784], [1.824, 9.548, 8.108], [3.17, 6.574, 6.38], [3.683, 3.306, 8.558], [4.172, 9.455, 9.175], [5.55, 9.661, 11.436], [8.973, 0.577, 11.172], [8.324, 4.651, 12.818], [3.1, 3.999, 9.961], [3.501, 8.037, 11.361], [0.199, 6.823, 6.13], [8.494, 9.266, 6.702], [4.538, 7.1, 5.651], [6.724, 8.22, 5.13], [3.05, 2.789, 11.026], [1.869, 6.307, 12.011], [7.877, 6.436, 6.764], [0.592, 8.653, 8.696], [1.722, 4.878, 9.772], [10.077, 9.801, 9.179], [8.708, 9.97, 10.023], [9.501, 5.746, 12.465], [5.702, 9.447, 13.041], [7.638, 0.006, 8.94], [7.039, 4.188, 11.896], [4.809, 8.25, 13.609], [3.407, 5.007, 6.631], [8.854, 4.558, 8.559], [10.038, 5.838, 10.96], [5.357, 8.448, 6.069], [0.107, 5.098, 13.445], [4.016, 9.436, 6.411], [2.97, 0.64, 12.742], [8.147, 7.855, 5.92], [7.968, 3.675, 6.3], [6.979, 1.038, 6.592], [7.304, 10.127, 7.413], [2.192, 1.812, 11.957], [5.408, 5.852, 9.999], [7.288, 9.155, 13.318], [4.506, 4.257, 7.547], [0.11, 7.644, 7.532], [5.345, 5.358, 8.46], [5.552, 7.44, 9.946], [3.329, 9.028, 7.859], [9.567, 7.525, 5.152], [6.842, 2.643, 6.928], [5.532, 0.356, 13.82], [9.798, 9.468, 13.241], [1.058, 1.149, 10.97], [8.605, 8.624, 12.56], [4.113, 5.098, 10.603], [4.281, 2.578, 14.935], [6.614, 5.457, 11.0], [1.108, 6.173, 10.598], [8.89, 7.111, 13.0], [8.326, 8.741, 18.042], [10.134, 4.15, 23.654], [3.131, 9.764, 18.208], [10.274, 3.028, 19.356], [10.132, 10.84, 22.128], [4.883, 9.722, 21.841], [6.77, 5.854, 20.054], [4.888, 7.349, 19.579], [4.882, 7.0, 21.642], [4.883, 4.47, 21.832], [6.631, 4.15, 23.651], [2.186, 8.825, 13.647], [8.382, 9.725, 21.836], [4.816, 1.981, 19.464], [6.632, 5.588, 22.122], [10.135, 6.956, 23.594], [10.13, 1.706, 23.605], [6.676, 3.115, 19.914], [1.382, 9.72, 21.837], [3.161, 5.768, 19.945], [2.834, 3.043, 19.13], [1.382, 8.248, 23.225], [3.201, 0.589, 19.958], [3.385, 4.727, 18.068], [8.384, 4.475, 21.84], [1.314, 0.389, 17.987], [2.345, 8.288, 17.148], [8.065, 3.322, 17.736], [6.662, 9.803, 18.317], [4.89, 1.749, 21.644], [8.383, 7.002, 21.639], [3.13, 9.396, 23.656], [6.464, 0.613, 19.836], [1.618, 5.86, 17.766], [9.191, 1.546, 13.643], [6.616, 4.544, 18.511], [1.383, 3.001, 23.23], [8.473, 7.255, 19.518], [4.882, 8.249, 23.228], [3.799, 4.835, 16.076], [10.05, 0.555, 20.021], [10.135, 5.586, 22.122], [3.133, 6.953, 23.598], [1.387, 6.997, 21.64], [10.131, 9.397, 23.652], [3.132, 10.834, 22.127], [10.05, 9.782, 17.682], [6.632, 6.956, 23.596], [6.633, 9.398, 23.654], [8.384, 1.755, 21.644], [1.264, 1.766, 19.547], [1.384, 4.468, 21.836], [0.007, 8.319, 19.048], [3.134, 4.147, 23.653], [3.134, 5.586, 22.123], [8.382, 8.252, 23.224], [4.884, 3.002, 23.226], [3.135, 1.705, 23.597], [8.546, 2.109, 19.548], [1.379, 1.748, 21.647], [6.686, 8.338, 19.832], [6.446, 10.275, 16.326], [6.633, 10.84, 22.129], [8.426, 2.066, 16.22], [6.634, 4.911, 15.547], [10.104, 6.003, 20.037], [8.383, 3.002, 23.231], [5.025, 5.949, 18.163], [0.046, 8.584, 16.169], [6.637, 1.708, 23.605], [9.84, 3.235, 15.406], [9.214, 10.639, 15.705], [1.384, 6.962, 19.555], [5.078, 0.965, 15.658], [5.026, 3.416, 18.027], [10.357, 3.239, 13.558], [8.512, 0.827, 17.942], [10.057, 3.029, 11.625], [6.703, 2.168, 15.37], [4.268, 5.619, 13.512], [4.932, 8.8, 18.117], [2.996, 8.347, 19.695], [3.412, 10.484, 15.37], [1.182, 7.068, 16.22], [1.0, 0.488, 14.503], [6.73, 1.827, 13.426], [7.638, 7.618, 15.557], [10.039, 6.017, 15.892], [2.158, 6.615, 14.751], [8.007, 6.073, 17.876], [8.174, 6.033, 15.998], [4.555, 0.864, 17.678], [4.96, 4.358, 14.712], [6.024, 3.555, 12.951], [7.662, 9.375, 15.3], [1.604, 2.715, 13.217], [3.159, 7.227, 13.117]]}, "run_times": ["melt and quench of 2 cells with the learned potential PET-MAD, 64 runs (168 atoms): 2,199 to 11,601 s each on 4 vCPUs (AMD EPYC, Intel Xeon).", "r²SCAN relaxation, 127 runs (168 atoms): 124 to 690 s each on 16 vCPUs (AMD EPYC, Intel Xeon).", "HSE06 single point, 4 runs (168 atoms): 436 to 1,161 s each on 16 vCPUs (AMD EPYC, Intel Xeon)."]}